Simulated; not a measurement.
{"formula": "Na2Te2O5", "space_group": "C2/c", "property": "point defect", "of": {"defect": "interstitial Na"}, "method": {"name": "HSE06 supercell at one k-point, with the atoms held where r²SCAN left them after a search in PBEsol, and corrected for its size", "program": "VASP 6.6.1, with our DFT code for the band gap and the permittivities, and pydefect 0.10.1 for the correction"}, "notes": ["Charges from +1 to −1 were calculated, in a supercell of 72 atoms whose images lie 9.8 Å apart. There, at one mean-value k-point, away from Γ, VASP relaxed seven defect structures with PBEsol, and then, with r²SCAN, the best at each charge that the defect held. A relaxation stops, often at its first step in the second functional, once it is predicted to gain under 4 meV more in the first or 8 meV in the second, and that gain is counted. One that runs out of steps may have up to 50 meV left. The size correction (after Kumagai and Oba) uses a static permittivity of 6 to 40 by axis.", "Only its likeliest places were calculated, so a lower one may have been missed. Only the nearest neighbours are listed, so longer bonds may be left out.", "The remaining notes are on the crystal's structure and ground state.", "The gap in r²SCAN is typically 20 to 30% too narrow, by our tests."], "caution": "Some of these results are doubtful; see the notes after them.", "structure": {"cell": {"a": 23.513, "b": 4.894, "c": 9.741, "beta": 102.63}, "sites": [["Na", "8f", 0.0511, 0.0174, 0.4111], ["Na", "8f", 0.1709, 0.0068, 0.706], ["Te", "8f", 0.06, 0.4954, 0.1779], ["Te", "8f", 0.1896, 0.4114, 0.4537], ["O", "8f", 0.046, 0.47, 0.861], ["O", "8f", 0.0523, 0.1194, 0.1549], ["O", "8f", 0.1459, 0.4958, 0.248], ["O", "8f", 0.1475, 0.0989, 0.4621], ["O", "8f", 0.2469, 0.252, 0.3654]], "relaxed_in": "r²SCAN", "starting_structure": "a measured one from the Crystallography Open Database"}, "values": {"host_band_gap_eV": 4.09, "stable_charges": null, "transition_levels": null}, "ground_state": {"method": "r²SCAN", "program": "our DFT code", "energy_above_hull_meV_per_atom": 0, "magnetic_order": "none"}, "notes_on_the_results": {"notes": ["VASP then ran HSE06 on three of the defect's structures and on the perfect cell, with the atoms held. Those are the states that were stable in r²SCAN or might become so, and the hybrid hasn't tested any other charge. The valence-band top is the perfect cell's highest level, moved by r²SCAN's step from its k-point to the true top, and the gap of 4.1 eV is HSE06's by our DFT code. These values leave out spin–orbit coupling, which narrows the ground state's gap by 0.04 eV.", "The study in r²SCAN has these doubts. A charge more negative than 0 would be unusual for this defect, and isn't counted. By this method an electron also traps itself in the perfect crystal, by 0.99 eV, so no more than the rest of its depth binds it to the defect. Whether a charge more negative than 0 is stable isn't known, since that turns on an energy that this method can't give. The hybrid ran only on its structures, so a level beside a charge of −1 isn't settled here either.", "As the Fermi level rises through the gap, the defect's charge seems to go from +1 to −1. (+1/−1) isn't settled, and came out 3.28 eV above the valence-band top and 0.81 eV below the conduction-band bottom. It takes more than one electron at once, but there the charge 0 lies 0.07 eV higher, so near that a negative U isn't shown.", "Counting from the valence-band top, the study from r²SCAN's energies, in the same gap, has (+1/0) at 2.62 eV; (0/−1) unsettled at 3.77 eV. That study's energy at a charge of 0 isn't plain r²SCAN's, whose self-interaction tends to spread a carrier. The trapped electron's energy is taken from its orbital, as calculated in the same structure without that carrier. Not all of that study's levels are settled.", "At a charge of +1, it has 5 O at 2.15 to 2.49 Å and 1 Na at 2.62 Å, and one Na atom has moved 0.8 Å away from it. At a charge of −1, it has 5 O at 2.13 to 2.54 Å, and 2 O atoms have moved 0.7 to 0.8 Å off their sites.", "With self-interaction taken out, the study in r²SCAN traps an electron 1.47 eV from the conduction-band bottom, at a charge of 0. Methods can differ by half an eV or more on such a carrier, even on one structure.", "At a charge of −1 the defect has more electrons than its kind usually holds. The extra electrons may be trapped on the host's atoms beside it, and no run shows whether they would be lower if trapped far away.", "HSE06 often makes so wide a gap too narrow, by a few tenths of an eV or, in the widest, by over 2 eV, so levels may lie further from one edge or both than is given, and one just inside the true gap may be missed."], "on_the_method": {"known_error": "This sort of defect wasn't checked systematically, but donors' levels deeper than 0.1 eV were 0.3 eV from measured ones on average, and anion vacancies' 0.5 eV."}}, "run_times": {"this_property": ["Our DFT code, r²SCAN single point (36 atoms, 25 k-points): 34 s on 4 vCPUs (Intel Xeon Platinum 8259CL).", "Our DFT code, HSE06 single point with band energies (36 atoms, 10 k-points, bands at 4 k-points): 4.7 min on 16 vCPUs (Intel Xeon).", "Our DFT code, r²SCAN single point with band energies (36 atoms, 36 k-points, bands at 4 k-points): 36 s on 4 vCPUs (Intel Xeon 6975P-C).", "Our DFT code, r²SCAN DFPT Γ-point phonons, permittivity and Born charges with their ground state (36 atoms, 25 k-points, further k-points of its own for the field's response): 8 s on one H100 GPU.", "pydefect, finite-size charge corrections, 17 runs: 2 to 5 s each on 4 vCPUs (AMD EPYC), summing to 46 s.", "Its runs, timed or not, include those on the perfect crystal, and the semilocal search for the defect's structures."]}}